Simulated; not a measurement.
{"fragment": "SiFI", "formula": "SiFI", "face": "NiSi(111)", "about": "Part of a network of reactions for the thermal atomic layer deposition of NiSi on itself. The slab was cut from the crystal at rev-vdW-DF2's lattice (a = 5.156, b = 3.364, c = 5.600 Å), and is 8.2 Å thick, with its lowest 57% of atoms held and Ni and Si outermost. In rev-vdW-DF2 it had the lowest surface energy, by only 1 to 3%, of 39 endings of 9 low-index faces that aren't polar, each in its smallest cell, at chemical potentials midway between those of the film's equilibria with its two neighbouring solids. In rev-vdW-DF2's tests of this slab with Cl, CO and an adatom, a finer k-mesh than the energies' moved an energy of adsorption by up to 0.01 eV (0.8%), a wider cell (where the site was the same) by 0.009 eV (0.7%), and more held layers by 0.03 eV (2.3%), where the percentages are of those energies' mean size.", "method": "Plane-wave PAW DFT. rev-vdW-DF2 made the structures and vibrations, from starts that learned potentials proposed, and r²SCAN+rVV10, optB88-vdW and RPBE are single points on those structures. optB88-vdW is close kin to rev-vdW-DF2, so their agreement shows little, and RPBE has no dispersion, so it binds large fragments too weakly. A star marks what is adsorbed. Each fragment is alone in its cell on a clean face, where a film that grows is crowded and rough. Energies are electronic, with no zero-point energy unless they say so. The slab is Ni42Si48, with its lowest 51 atoms held, in a cell of 1.16 nm² by 25 Å, with a dipole correction. Its k-mesh is 2×2 shifted for structures and 3×3 shifted for energies, which are extrapolated from a Gaussian smearing of 0.2 eV. Each energy had a search for lower electronic states. rev-vdW-DF2's also tested for a magnet, and the other methods have spin only where it found one. Free molecules and solids were relaxed in rev-vdW-DF2 too, in cells and meshes of their own, and each method has one cutoff for them and the slab. Atoms count as bonded within 1.22 times the sum of their covalent radii plus 0.1 Å, and hollows of different stacking aren't told apart. Wavenumbers are with the slab held still, so by the reduced mass the stretch of a bond to one of its atoms is too low, by up to about half where that atom is much the lighter.", "search": "The learned potential PET-MAD relaxed 112 starts, which were made by docking it at random sites. It then tried 64 changes to the lowest. Another learned potential relaxed 144 more starts. DFT relaxed 5 of the proposed structures.", "known_errors": ["Against 9 binding energies of H, O and small molecules on Ru, Rh and Ir, derived from measurements, the mean absolute error was 0.33 eV (29% of the mean size) in rev-vdW-DF2, 0.49 (43%) in r²SCAN+rVV10, 0.33 (29%) in optB88-vdW and 0.29 (25%) in RPBE. In rev-vdW-DF2, all of them were too strong. RPBE's error is mostly that of NH₃ and two alkanes, which it binds too weakly or not at all. In rev-vdW-DF2, 7 differences between them of over 0.2 eV (0.61 on average) were 25% off, and 100% had the right sign. So rev-vdW-DF2 missed our pass mark (0.2 eV and 25%, with differences under 50% off and 85% right in sign). Trends between faces are barely tested. No measured case had a halogen, a precursor or a large ligand, or was on Mo or a compound.", "A random 75 early fragments were searched again, about three times as hard and from another seed. In rev-vdW-DF2 that found a state over 0.1 eV lower (3% of a mean formation energy) in 6 of them, by at most 0.8 eV. The larger ones among them had had about 50 to 65 starts on PET-MAD, where later ones have 112."], "first_starts_that_became_something_else_on_PET-MAD": {"SiF* + I*": 34, "F* + I* + Si*": 9, "SiI* + F*": 7}, "formation_energy_eV": {"reaction": "HF(g) + SiH4(g) + HI(g) → SiFI* + 3 H2(g)", "rev-vdW-DF2": -3.03, "r²SCAN+rVV10": -3.38, "optB88-vdW": -2.98, "RPBE": -2.11, "range": "1.27 eV, 44% of their mean size (0.40 eV without RPBE)", "signs": "agree"}, "in_rev-vdW-DF2": {"bonded": "Si to 1 Ni and 3 Si; I to 1 Si", "bonds_to_the_slab_Å": {"Si2–Ni(s)": [2.25], "Si2–Si(s)": [2.36, 2.5, 2.91], "I3–Si(s)": [2.56]}, "own_bonds_Å": {"F1–Si2": 1.62, "Si2–I3": 3.04}, "bader_charge_e": -0.23, "bader_charges_e": {"F1": -0.87, "Si2": 1.01, "I3": -0.38}, "work_function_eV": {"clean": 4.92, "with_it": 4.99}, "d_band_centre_of_the_bonded_atoms_when_clean_eV": -2.02, "largest_move_of_a_slab_atom_Å": 0.9, "poses_and_their_eV_above_it_on_the_structures_mesh": [["Si to 1 Ni and 3 Si; I to 1 Si", 0.0], ["Si to 2 Si", 0.08], ["Si to 2 Si", 0.12], ["Si to 1 Ni and 1 Si; I to 1 Si", 0.35]], "structure_Å": "F1 0.00 0.00 2.59; Si2 0.49 -0.20 1.05; I3 3.04 -1.13 2.42; Si(s) 1.38 1.58 -0.20; Si(s) 0.37 -2.38 -0.18; Ni(s) -1.25 -0.67 -0.30; Si(s) -1.40 1.57 -0.29; Si(s) 3.66 -1.38 -0.05"}, "notes_on_the_results": {"doubts": ["It moves an atom of the slab by 0.9 Å, so it doesn't simply lie on the face as that was cut."]}, "run_times": ["a search for a fragment's poses with the learned potential PET-MAD (93 atoms): 475 s on 16 vCPUs (AMD EPYC).", "relaxations with a learned potential, and not DFT (93 atoms): 18 s on one shared H100.", "rev-vdW-DF2 relaxation of a slab, 6 runs (90 to 93 atoms): 40 to 277 s each on 16 vCPUs (AMD EPYC, Intel Xeon).", "rev-vdW-DF2 single point on a slab, with a search for lower electronic states, 4 runs (90 to 93 atoms): 27 to 368 s each on 16 vCPUs (AMD EPYC).", "r²SCAN+rVV10 single point on a slab, with a search for lower electronic states, 2 runs (90 to 93 atoms): 126 to 446 s each on 16 vCPUs (AMD EPYC, Intel Xeon).", "optB88-vdW single point on a slab, with a search for lower electronic states, 2 runs (90 to 93 atoms): 44 to 168 s each on 16 vCPUs (AMD EPYC, Intel Xeon).", "RPBE single point on a slab, with a search for lower electronic states, 2 runs (90 to 93 atoms): 29 to 39 s each on 16 vCPUs (AMD EPYC).", "rev-vdW-DF2 force constants of an adsorbate by finite differences in the DFT code (93 atoms): 370 s on 16 vCPUs (Intel Xeon)."]}